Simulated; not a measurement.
{"formula": "SrNi4P6", "space_group": "C2/c", "property": "spin–orbit splittings at the band edges", "method": {"name": "r²SCAN with spin–orbit coupling", "program": "dft", "known_error": "In our tests on 11 semiconductors with no atom heavier than tellurium, r²SCAN's split-off energies were typically 5% under the measured ones (in Carrier and Wei, arXiv:cond-mat/0403409), while its gaps are usually too narrow, and its spin splittings have had only one test against measurement (Sakano et al., arXiv:1205.3005)."}, "notes": ["The bands, and so the gap, were made self-consistent with spin–orbit coupling, with no atom moved.", "The crystal has an inversion, which with time reversal keeps every level twofold, so no band's spins are split.", "Coordinates of k are in the reciprocal axes of the conventional cell."], "caution": "The crystal's structure or ground state is in some doubt; see the notes after the results.", "structure": {"cell": {"a": 7.948, "b": 7.583, "c": 10.786, "beta": 90.76}, "sites": [["Sr", "4e", 0, 0.147, 0.25], ["Ni", "4a", 0, 0, 0], ["Ni", "4b", 0, 0.5, 0], ["Ni", "8f", 0.1979, 0.1891, 0.7509], ["P", "8f", 0.117, 0.4672, 0.6923], ["P", "8f", 0.1292, 0.2431, 0.9491], ["P", "8f", 0.2482, 0.125, 0.5544]], "relaxed_in": "r²SCAN", "starting_structure": "a guess, made by putting other elements into another crystal's structure, and relaxing or resizing it with learned potentials"}, "values": {"r²SCAN_gap_without_the_coupling_eV": 0.31, "r²SCAN_gap_with_the_coupling_eV": 0.31, "valence_top_at": "zone-boundary point k = (1, 0, 0)", "conduction_bottom_at": "near k = (0.47, 0, −0.1)", "valence_spin_splitting_meV": 0, "valence_spin_splitting_coefficient_α_eV_Å": 0, "conduction_spin_splitting_meV": 0, "conduction_spin_splitting_coefficient_α_eV_Å": 0}, "ground_state": {"method": "r²SCAN", "program": "dft", "energy_above_hull_meV_per_atom": 82, "magnetic_order": "none"}, "notes_on_the_results": {"notes": ["Without the coupling, neither edge is a threefold level that lies clear of the other bands, so no split-off energy is given.", "The remaining notes are on the crystal's structure and ground state.", "In r²SCAN, a gap as narrow as this crystal's is often half the real one, or less."]}, "run_times": {"this_property": ["r²SCAN+SOC single point with band energies (22 atoms, 48 k-points, with a search for the band edges over many further k-points): 37 s on 16 vCPUs (Intel Xeon)."]}}